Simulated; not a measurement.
{"formula": "Ti3FeRu2", "space_group": "P4/mmm", "property": "relaxed structure and formation energy", "method": {"name": "r²SCAN", "program": "dft", "known_error": "On magnetic metals in our tests, it missed measured formation enthalpies by 0.08 eV per atom and volumes by 2% on average. Its competing phases and elements may have used any of our builds. Put on one zero, their energies agreed within 0.13 meV per atom in nine of ten, but about one magnetic run in fifty ended in another state."}, "notes": ["A learned potential took the relaxation's first steps, and DFT finished it. No distortion of lower symmetry was looked for, except any that an order of spins or orbitals brings, so the crystal may be unstable against one.", "The hull is built from a list of measured and predicted phases of these elements, in the same method. Most of those were relaxed by a learned potential and then loosely by DFT, which in a few left the potential's cell as it was.", "In our tests the cohesive energies of 22 transition metals missed by 0.4 eV per atom on average, and a compound carries its elements' errors in proportion.", "The states at the Fermi level are averaged over about 0.1 eV.", "A label such as Ti1 counts that element's sites, in the structure's order.", "The formation energy is relative to ω-Ti (lower in r²SCAN than its usual form), ferromagnetic bcc Fe and hcp Ru.", "Our list of phases has no other structure of this formula, so none was compared.", "r²SCAN puts the magnetic metals Cr, Fe and Co too low in energy beside many of their compounds, so one that has been made can seem unstable, most of all where that element is among its competing phases. In our tests, the formation energies of CoSb, Co₂P, Zr₂Co, HfCo₂, FeGe, FeSi and Cr₃Si lay about 0.1 to 0.2 eV per atom above measured ones, but those of Pt's alloys with Cr or Fe (CrPt₃, FePt, FePt₃ and Fe₃Pt) lay about as far below.", "r²SCAN can give a metal moments that are too large, or that the real one lacks, and can choose the wrong order."], "values": {"formation_energy_eV_per_atom": -0.629, "energy_above_hull_meV_per_atom": 6, "cohesive_energy_eV_per_atom": 5.85, "band_gap_eV": 0.0, "states_at_fermi_level_per_eV_per_atom": 0.24, "unenhanced_sommerfeld_coefficient_mJ_per_K2_per_mol_of_atoms": 0.58, "density_g_per_cm3": 7.94, "volume_Å3_per_atom": 14.0, "magnetic_order": "antiferromagnetic", "kind_of_order_is_decided_in_this_method": true, "net_moment_μB_per_formula_unit": 0.0, "dimensions_of_bonding": 3, "is_polar": false, "nearest_neighbours_Å": {"Ti–Fe": 2.6, "Ti–Ru": 2.64}, "neighbours": {"Ti1": "8 Ru at 2.64 Å and 6 Ti (4 at 3.04 and 2 at 3.08 Å)", "Ti2": "4 Fe at 2.60 Å, 4 Ru at 2.65 Å and 6 Ti (1 at 2.90, 4 at 3.04 and 1 at 3.08 Å)", "Fe": "8 Ti at 2.60 Å, 2 Ru at 3.00 Å and 4 Fe at 3.04 Å", "Ru": "8 Ti (4 at 2.64 and 4 at 2.65 Å), 1 Fe at 3.00 Å and 5 Ru (4 at 3.04 and 1 at 3.07 Å)"}, "lowest_mixture_of_other_formulas": [{"formula": "TiRu", "space_group": "Pm-3m", "share_of_atoms": 0.667, "formation_energy_eV_per_atom": -0.839, "structure_is_from": "the Materials Project"}, {"formula": "TiFe", "space_group": "Pm-3m", "share_of_atoms": 0.333, "formation_energy_eV_per_atom": -0.228, "structure_is_from": "the Materials Project"}], "energy_above_that_mixture_meV_per_atom": 6}, "structure": {"cell": {"a": 3.044, "c": 9.067}, "sites": [["Ti", "1a", 0, 0, 0], ["Ti", "2g", 0, 0, 0.3399], ["Fe", "1d", 0.5, 0.5, 0.5], ["Ru", "2h", 0.5, 0.5, 0.1692]], "relaxed_in": "r²SCAN", "before_relaxation": {"source": "a calculated one from the Alexandria database", "space_group": "P4/mmm", "cell": {"a": 3.045, "c": 9.135}, "sites": [["Ti", "1a", 0, 0, 0], ["Ti", "2g", 0, 0, 0.3405], ["Fe", "1d", 0.5, 0.5, 0.5], ["Ru", "2h", 0.5, 0.5, 0.1703]]}}, "notes_on_the_results": {"notes": ["Its electrons could fill whole bands, but these overlap the next by at least 1.18 eV."]}, "run_times": {"relaxation_and_ground_state": ["The learned potential PET-OMat, first guess at the structure, which DFT may not use (6 atoms): 11 s on 4 vCPUs (AMD EPYC).", "r²SCAN single point, 6 runs (spin-polarised): from 17 s (6 atoms, 128 k-points) to 80 s (6 atoms, 384 k-points, light settings) on 4 vCPUs, summing to 4.7 min.", "r²SCAN single point (24 atoms, 96 k-points, spin-polarised, light settings): 56 s on 16 vCPUs (AMD EPYC).", "r²SCAN relaxation, 4 runs (spin-polarised): from 10 s (6 atoms, 432 k-points, 5 steps) to 20 s (12 atoms, 196 k-points, 7 steps) on 16 vCPUs (AMD EPYC), summing to 52 s.", "r²SCAN single point, 14 runs: from 12 s (6 atoms, 384 k-points, light settings) to 57 s (12 atoms, 200 k-points, spin-polarised, light settings) on 4 vCPUs (Intel Xeon), summing to 8.0 min.", "r²SCAN single point, 3 runs (spin-polarised): from 16 s (24 atoms, 108 k-points, light settings) to 21 s (12 atoms, 512 k-points) on 16 vCPUs (AMD EPYC), summing to 54 s.", "r²SCAN single point with band energies (12 atoms, 512 k-points, bands at 162 k-points, spin-polarised): 28 s on 16 vCPUs (AMD EPYC).", "Together these used 1.7 vCPU-hours."]}}